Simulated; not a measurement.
{"formula": "CrPd5", "space_group": "P-62m", "property": "plasma frequency and Fermi velocity", "method": {"name": "r²SCAN", "program": "The DFT code and BoltzTraP2 26.3.1", "known_error": "In our tests on 28 metals, its plasma frequencies missed the measured ones by 13% in the median and were mostly too high, most of all in the magnets Fe and FeSn, at 1.7 and 2.6 times the measured."}, "notes": ["BoltzTraP2 interpolated the bands from 4065 irreducible k-points. The sums over the Fermi surface are at 300 K, without spin–orbit coupling. The plasma frequency is Drude's, unscreened. All electrons are taken to have one mean free path λ, which isn't calculated. Correlations that make electrons heavier are left out.", "These are the figures of the magnetic order that is given, and can change much with that order.", "The remaining notes are on the crystal's structure and ground state.", "r²SCAN puts the magnetic metals Cr, Fe and Co too low in energy beside many of their compounds, so one that has been made can seem unstable, most of all where that element is among its competing phases.", "r²SCAN can give a metal moments that are too large, or that the real one lacks, and can choose the wrong order."], "structure": {"cell": {"a": 4.755, "c": 4.553}, "sites": [["Cr", "1a", 0, 0, 0], ["Pd", "2c", "1/3", "2/3", 0], ["Pd", "3g", 0.3332, 0, 0.5]], "relaxed_in": "r²SCAN", "starting_structure": "a calculated one from the Alexandria database"}, "values": {"plasma_frequency_eV": 4.26, "rms_fermi_velocity_1e5_m_per_s": 2.79, "resistivity_times_mean_free_path_1e-16_ohm_m2": 8.96, "lowest_plasma_frequency_eV": 3.41, "highest_plasma_frequency_eV": 4.63, "resistivity_times_mean_free_path_along_best_axis_1e-16_ohm_m2": 7.6, "resistivity_times_mean_free_path_along_worst_axis_1e-16_ohm_m2": 14.0}, "ground_state": {"method": "r²SCAN", "program": "dft", "energy_above_hull_meV_per_atom": 37, "magnetic_order": "antiferromagnetic"}, "notes_on_the_results": {"notes": ["The plasma frequency is 4.63 eV in the ab plane and 3.41 along c, with a root mean square of 4.26. On their own k-mesh, these sums have 1.33 states per eV and atom at the Fermi level.", "The resistivity times λ is 7.60 × 10⁻¹⁶ Ω m² in the ab plane and 14.0 along c, with a harmonic mean of 8.96."]}, "run_times": {"this_property": ["r²SCAN single point with band energies, 26 runs (12 atoms, 726 k-points, spin-polarised): from 24 s (bands at 42 k-points) to 93 s (bands at 370 k-points) on 16 vCPUs (AMD EPYC), summing to 30 min.", "BoltzTraP2, band interpolation and Boltzmann transport, 5 runs (12 atoms): from 14 s (24 bands, 42 irreducible k-points) to 42 s (26 bands, 1,540 irreducible k-points) on 4 vCPUs (AMD EPYC), summing to 1.9 min.", "BoltzTraP2, band interpolation and Boltzmann transport (12 atoms, 26 bands, 4,065 irreducible k-points): 3.3 min on 32 vCPUs (Intel Xeon).", "Together these used 9.9 vCPU-hours."]}}